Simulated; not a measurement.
{"formula": "NaTlSe", "space_group": "Pnma", "property": "electric field gradients and quadrupole couplings", "method": {"name": "r²SCAN+rVV10", "program": "dft", "known_error": "In our tests on 74 crystals, 83 quadrupole couplings of various elements lay typically 10% from the measured ones, and within 25% four times in five, though small ones can be far off."}, "notes": ["The gradients are for atoms at rest. Vzz is the tensor's principal value of largest size. A coupling is the size of eQVzz/h, for the isotope's tabulated quadrupole moment Q (Stone, IAEA, INDC(NDS)-0833, 2021).", "Spin–orbit coupling is left out, which can move the gradients at and beside Tl. In our tests it moved some heavy elements' by next to nothing, and Bi's in Bi₂Se₃ by over half.", "We haven't compared a gradient at Tl with measurement, so the known error doesn't cover it.", "The remaining notes are on the crystal's structure and ground state.", "The gap in r²SCAN+rVV10 is typically 20 to 30% too narrow, by our tests.", "With spin–orbit coupling a gap in r²SCAN+rVV10 is usually too narrow, so it needn't be nearer the real one than the gap without."], "caution": "Some of these results are doubtful; see the notes after them.", "values": {"sites": {"Na": {"Vzz_1e21_V_per_m2": -0.58, "asymmetry": 0.53, "Vzz_axis": "at 14° to its shortest bond (to Se)", "isotope": "23Na", "quadrupole_coupling_size_MHz": 1.46, "highest_NQR_line_MHz": 0.763}, "Tl": {"Vzz_1e21_V_per_m2": -5.41, "asymmetry": 0.31}, "Se": {"Vzz_1e21_V_per_m2": -9.7, "asymmetry": 0.86}}}, "structure": {"cell": {"a": 9.653, "b": 4.617, "c": 7.495}, "sites": [["Na", "4c", 0.1205, 0.25, 0.1004], ["Tl", "4c", 0.0786, 0.25, 0.6359], ["Se", "4c", 0.3176, 0.25, 0.3805]], "relaxed_in": "r²SCAN+rVV10", "starting_structure": "a calculated one from the Alexandria database"}, "ground_state": {"method": "r²SCAN+rVV10", "program": "dft", "energy_above_hull_meV_per_atom": 8, "magnetic_order": "none"}, "notes_on_the_results": {"notes": ["Where the asymmetry is near 1, Vzz's sign and axis say little."]}, "run_times": {"this_property": ["r²SCAN+rVV10 single point with electric field gradients (12 atoms, 120 k-points): 28 s on 4 vCPUs (Intel Xeon)."]}}